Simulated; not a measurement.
{"property": "core-level binding energies and their shifts (XPS)", "surface": "bare monoclinic HfO₂(001)", "species": "Ru(EtCp)2 (bis(ethylcyclopentadienyl)ruthenium), adsorbed whole. Its Ru is bonded to 1 O of the surface; 5 of its C are each bonded to 1 Hf of the surface. Within the adsorbate 3 Ru–C bonds opened. Within the slab 1 Hf–O bond opened and 1 Hf–O bond formed.", "structure_from": "r²SCAN+rVV10 in our DFT code relaxed it, after a search with a learned potential. It's the lowest structure found in which the adsorbate stays whole, and its reactions, which may lead lower, weren't searched for. In that functional it lies at -1.38 eV from the clean slab and the free adsorbate.", "series": ["Core levels after adsorption of compounds of Ru on bare monoclinic HfO₂(001), changing the ligands", "Core levels after adsorption of Ru(EtCp)2 on monoclinic HfO₂(001), changing how the surface is ended"], "slab": "The slab was cut from the bulk crystal, with 4 trilayers, of which the lowest is held. Its back is bare and relaxed. Here its cell has 64 O, 32 Hf, Ru, 14 C and 18 H in all, on 1.06 nm², which makes 0.95 of the added species per nm². The clean face is metastable, as a rearranged form of a slab of 96 atoms lies about 0.4 eV lower in r²SCAN+rVV10.", "definition": "A binding energy is the energy that takes one electron out of that atom's core shell, with the other electrons relaxed and the nuclei held, as in the main line of an X-ray photoelectron spectrum (XPS). It counts from the clean face's vacuum level, with the substrate's own lines held where they are on the clean face, as spectra are aligned in practice. A measured spectrum counts from the sample's Fermi level, and so lies several eV lower, so it's the distances between the lines here, the substrate's included, that compare with one. A shift is this line less the other, so that a positive one is a higher binding energy. Its initial-state part is the change in the depth of the shell's Kohn–Sham level without a hole, and its final-state part is the rest, which is negative where the hole is better screened. Satellites, multiplets and vibrations are left out.", "method": "Plane-wave PAW DFT in VASP 6.6.1, in r²SCAN, HSE06 and PBEsol, all on that one structure, with a cutoff of 450 eV, real-space projectors, Gaussian smearing of 0.05 eV, the Γ point, and the Coulomb kernel cut off across the vacuum. The PAW files are O, Hf_sv_GW, Ru, C and H. Each energy is the difference of two self-consistent total energies, with and without the hole (ΔSCF). The hole is spherical and has no spin, and the rest of the core is frozen. The runs have no spin. The electron leaves the slab. Our own classical correction turns the thin slab, with a hole in every cell, into a thick solid with one hole. It treats the hole as a charge in a layered dielectric (after Komsa and Pasquarello, Phys. Rev. Lett. 110, 095505, 2013), whose permittivity is the slab's own answer to a field in r²SCAN. With a hole the bands' fillings are held, with few or no empty bands, so VASP's warnings of too few bands and of their order are expected. The energy is minimised until a step gains under 3 meV, or for at most 16 steps (twice, if those still gain over 30), in PBEsol from the ground state's orbitals, and then in each other functional from the last one's. That aims at the state which grows out of the ground state, though where the hole pulls an empty level down, electrons can drift into it. Charges are Bader's, from critic2, and count the hole's own. They're only a rough guide to a shift, since a hole makes its atom's basin swell, and the border between two atoms of one element moves easily. So a species' gain of Bader electrons overstates what the hole draws from the slab, most of all where its atom is bonded to the surface. A bond here is a distance within about 0.4 Å of the sum of two covalent radii.", "scale": "The calculation gives only differences, so each functional is made to match one measured line of each element, which no shift depends on: Ru 3d5/2 at 280 eV from the Fermi level in ruthenium (as given by the X-Ray Data Booklet), with HSE06 made to match r²SCAN on RuCp2 gas instead; C 1s at 290.84 eV in CH4 gas (as given by Wang and Chong, 2025); Hf 4f7/2 at 14.2 eV from the Fermi level in hafnium (as given by the X-Ray Data Booklet), with HSE06 made to match r²SCAN on HfCl4 gas instead; O 1s at 539.9 eV in H2O gas (as given by Ozaki et al., 2016). ", "known_errors": "Our lab check was on OH, water and small molecules on oxides, half of them on TiO₂. r²SCAN missed 14 measured shifts between two lines of one element in one sample by 0.30 eV on average, or 11% of their mean size (HSE06 by 0.31 eV and PBEsol by 0.29 eV), and by 1.1 at most, and had the right sign in 14 of the 14 of 0.2 eV or more. It missed 4 distances between lines of unlike elements by 0.34 eV on average, or 0.16% (HSE06 by 0.26 eV and PBEsol by 0.53 eV), and by 0.5 at most. That met our own marks. It had no case like this one, with such a species on this sort of substrate, so these values' errors may be larger. A transition metal's own line in a compound is less sure: r²SCAN missed 6 measured shifts of Ti, Cr, Fe and Co between gases by 0.45 eV on average, or 18% (HSE06 by 0.30 eV). The scale of Ru and Hf is set in a metallic crystal, and carries over to other materials less well. On such scales r²SCAN's binding energies of gases were off from measurements by -0.1 to +0.1 eV for Sn, -1.2 to -0.3 eV for Ti, -1.1 to -0.3 eV for Cr, +0.3 to +0.4 eV for Fe and +0.2 to +0.9 eV for Co (at most 0.3%), and no other element was tested. A distance between such a line and another element's has that error too, and shifts between like compounds should be surer. On the molecules by which we chose the PAW files, r²SCAN's shifts differed on average from those of all-electron PySCF, whose whole core relaxes, by 0.34 eV for Ru (5%; 3 molecules; 0.07 eV in the final-state part alone), 0.05 eV for C (1%; 10 molecules; 0.03 eV in the final-state part alone), 0.04 eV for Hf (2%; 3 molecules; 0.25 eV in the final-state part alone) and 0.03 eV for O (2%; 8 molecules; 0.05 eV in the final-state part alone). In tests on a few insulators and semiconductors, a line moved by 0.03 eV on average and 0.16 at most with the holes twice as far apart, at the same coverage (21 holes, in PBEsol); by 0.03 eV on average and 0.10 at most with a thicker slab (9 holes, in PBEsol); by 0.01 eV on average and 0.08 at most with a finer k-mesh (15 holes, in PBEsol); by 0.03 eV on average and 0.13 at most with a cutoff of 600 eV and exact projectors (9 holes, in r²SCAN). Between our thin slabs of one compound, the distance of the substrate's own lines from each other varies by up to about 0.4 eV (0.7 in SrTiO₃). No shift of a surface species from a free molecule was checked against measurements, and such a one also has the error of the face's vacuum level. The lines are for this coverage, and include the field of the species in the other cells. In three PBEsol tests outside metals, a quarter of the coverage moved a line by 0.14 to 0.37 eV, or 14 to 27% of the species' change to the vacuum level. A line also depends on its structure: bonds 0.02 Å shorter moved one molecule's Hf 4f by 0.22 eV.", "doubts_on_the_structure": ["It counts as whole, but has 3 Ru–C bonds stretched by over 18%, and so has gone part of the way to a reaction."], "substrate": {"about": "Its own lines are of a hole on one atom near the clean slab's middle, which is only 5 Å under its outermost atoms, moved by their initial-state shifts to the mean of that element's atoms there.", "binding_energy_eV": {"Hf 4f7/2": {"r²SCAN": 22.11, "HSE06": 22.1, "PBEsol": 21.76}, "O 1s": {"r²SCAN": 536.05, "HSE06": 536.04, "PBEsol": 536.18}}, "standard_deviation_of_those_atoms'_levels_in_r²SCAN_eV": {"Hf": 0.02, "O": 0.19}, "electronic_permittivity_in_the_slab's_middle_in_r²SCAN": 4.2, "change_of_the_vacuum_level_from_the_clean_face's_in_r²SCAN_eV": -1.07}, "lines": [{"line": "Ru 3d5/2", "atom": "Ru1", "which_is": "Ru in Ru(EtCp)2, bonded to 7 C, and to O of the surface", "atoms_like_it_with_itself": 1, "bond_lengths_ang": {"C": "2.10 to 2.35", "surface O": [2.07]}, "height_over_the_clean_face's_outermost_heavy_atom_ang": 1.9, "binding_energy_eV": {"r²SCAN": 286.01, "HSE06": 286.05, "PBEsol": 285.88}, "shifts": [{"from": "free Ru(EtCp)2's Ru bonded to 10 C", "eV": {"r²SCAN": 0.52, "HSE06": 0.57, "PBEsol": 0.45}, "initial-state_part_in_r²SCAN_eV": 1.41, "final-state_part_in_r²SCAN_eV": -0.89}], "in_r²SCAN": {"bader_charge_without_and_with_the_hole_e": [0.72, 0.53], "species'_gain_of_bader_electrons_with_the_hole": 0.28, "correction_for_the_hole's_images_already_included_eV": 3.51}}, {"line": "C 1s", "atom": "C2", "which_is": "C in Ru(EtCp)2, bonded to H, 2 C and Ru, and to Hf of the surface", "atoms_like_it_with_itself": 2, "bond_lengths_ang": {"H": [1.09], "C": [1.42, 1.45], "Ru": [2.31], "surface Hf": [2.51]}, "height_over_the_clean_face's_outermost_heavy_atom_ang": 1.1, "binding_energy_eV": {"r²SCAN": 289.97, "HSE06": 290.1, "PBEsol": 290.06}, "shifts": [{"from": "free Ru(EtCp)2's C bonded to H, 2 C and Ru (the one at 289.77 eV in r²SCAN, 1.43, 1.43 and 2.18 Å from its heavy neighbours)", "eV": {"r²SCAN": 0.19, "HSE06": 0.24, "PBEsol": 0.15}, "initial-state_part_in_r²SCAN_eV": 1.34, "final-state_part_in_r²SCAN_eV": -1.15}], "in_r²SCAN": {"bader_charge_without_and_with_the_hole_e": [-0.34, -1.34], "species'_gain_of_bader_electrons_with_the_hole": 0.21, "range_of_the_like_atoms'_initial-state_shifts_from_this_one_eV": [0.0, 0.23], "correction_for_the_hole's_images_already_included_eV": 3.35}}, {"line": "C 1s", "atom": "C3", "which_is": "C in Ru(EtCp)2, bonded to H and 2 C, and to Hf of the surface", "atoms_like_it_with_itself": 2, "bond_lengths_ang": {"H": [1.08], "C": [1.4, 1.4], "surface Hf": [2.78]}, "height_over_the_clean_face's_outermost_heavy_atom_ang": 2.1, "binding_energy_eV": {"r²SCAN": 289.79, "HSE06": 289.89, "PBEsol": 289.84}, "shifts": [{"from": "free Ru(EtCp)2's C bonded to H, 2 C and Ru (the one at 289.76 eV in r²SCAN, 1.43, 1.43 and 2.18 Å from its heavy neighbours)", "eV": {"r²SCAN": 0.03, "HSE06": 0.04, "PBEsol": -0.05}, "initial-state_part_in_r²SCAN_eV": 1.14, "final-state_part_in_r²SCAN_eV": -1.11}], "in_r²SCAN": {"bader_charge_without_and_with_the_hole_e": [-0.19, -1.26], "species'_gain_of_bader_electrons_with_the_hole": 0.2, "range_of_the_like_atoms'_initial-state_shifts_from_this_one_eV": [0.0, 0.12], "correction_for_the_hole's_images_already_included_eV": 3.39}}, {"line": "C 1s", "atom": "C4", "which_is": "C in Ru(EtCp)2, bonded to 3 C, and to Hf of the surface", "atoms_like_it_with_itself": 1, "bond_lengths_ang": {"C": [1.4, 1.42, 1.5], "surface Hf": [2.74]}, "height_over_the_clean_face's_outermost_heavy_atom_ang": 1.9, "binding_energy_eV": {"r²SCAN": 289.85, "HSE06": 289.96, "PBEsol": 289.95}, "shifts": [{"from": "free Ru(EtCp)2's C bonded to 3 C and Ru", "eV": {"r²SCAN": -0.11, "HSE06": -0.1, "PBEsol": -0.18}, "initial-state_part_in_r²SCAN_eV": 1.14, "final-state_part_in_r²SCAN_eV": -1.25}], "in_r²SCAN": {"bader_charge_without_and_with_the_hole_e": [-0.03, -1.23], "species'_gain_of_bader_electrons_with_the_hole": 0.22, "correction_for_the_hole's_images_already_included_eV": 3.38}}, {"line": "C 1s", "atom": "C5", "which_is": "C in Ru(EtCp)2, bonded to H, 2 C and Ru", "atoms_like_it_with_itself": 4, "bond_lengths_ang": {"H": [1.08], "C": [1.42, 1.45], "Ru": [2.13]}, "height_over_the_clean_face's_outermost_heavy_atom_ang": 4.1, "binding_energy_eV": {"r²SCAN": 290.33, "HSE06": 290.43, "PBEsol": 290.41}, "shifts": [{"from": "free Ru(EtCp)2's C bonded to H, 2 C and Ru (the one at 289.76 eV in r²SCAN, 1.43, 1.43 and 2.18 Å from its heavy neighbours)", "eV": {"r²SCAN": 0.57, "HSE06": 0.58, "PBEsol": 0.51}, "initial-state_part_in_r²SCAN_eV": 1.45, "final-state_part_in_r²SCAN_eV": -0.88}], "in_r²SCAN": {"bader_charge_without_and_with_the_hole_e": [-0.04, -1.19], "species'_gain_of_bader_electrons_with_the_hole": 0.23, "range_of_the_like_atoms'_initial-state_shifts_from_this_one_eV": [-0.1, 0.09], "correction_for_the_hole's_images_already_included_eV": 3.58}}, {"line": "C 1s", "atom": "C6", "which_is": "C in Ru(EtCp)2, bonded to 3 C and Ru", "atoms_like_it_with_itself": 1, "bond_lengths_ang": {"C": [1.44, 1.45, 1.5], "Ru": [2.11]}, "height_over_the_clean_face's_outermost_heavy_atom_ang": 3.6, "binding_energy_eV": {"r²SCAN": 290.63, "HSE06": 290.76, "PBEsol": 290.74}, "shifts": [{"from": "free Ru(EtCp)2's C bonded to 3 C and Ru", "eV": {"r²SCAN": 0.68, "HSE06": 0.7, "PBEsol": 0.62}, "initial-state_part_in_r²SCAN_eV": 1.61, "final-state_part_in_r²SCAN_eV": -0.93}], "in_r²SCAN": {"bader_charge_without_and_with_the_hole_e": [-0.07, -1.14], "species'_gain_of_bader_electrons_with_the_hole": 0.21, "correction_for_the_hole's_images_already_included_eV": 3.55}}, {"line": "C 1s", "atom": "C7", "which_is": "C in Ru(EtCp)2, bonded to 2 H and 2 C", "atoms_like_it_with_itself": 2, "bond_lengths_ang": {"H": [1.09, 1.1], "C": [1.5, 1.53]}, "height_over_the_clean_face's_outermost_heavy_atom_ang": 2.5, "binding_energy_eV": {"r²SCAN": 290.37, "HSE06": 290.41, "PBEsol": 290.38}, "shifts": [{"from": "free Ru(EtCp)2's C bonded to 2 H and 2 C", "eV": {"r²SCAN": -0.06, "HSE06": -0.05, "PBEsol": -0.1}, "initial-state_part_in_r²SCAN_eV": 0.92, "final-state_part_in_r²SCAN_eV": -0.98}], "in_r²SCAN": {"bader_charge_without_and_with_the_hole_e": [0.12, -1.08], "species'_gain_of_bader_electrons_with_the_hole": 0.15, "range_of_the_like_atoms'_initial-state_shifts_from_this_one_eV": [0.0, 0.34], "correction_for_the_hole's_images_already_included_eV": 3.48}}, {"line": "C 1s", "atom": "C8", "which_is": "C in Ru(EtCp)2, bonded to 3 H and C", "atoms_like_it_with_itself": 2, "bond_lengths_ang": {"H": [1.09, 1.09, 1.09], "C": [1.53]}, "height_over_the_clean_face's_outermost_heavy_atom_ang": 3.1, "binding_energy_eV": {"r²SCAN": 290.23, "HSE06": 290.26, "PBEsol": 290.21}, "shifts": [{"from": "free Ru(EtCp)2's C bonded to 3 H and C", "eV": {"r²SCAN": -0.04, "HSE06": -0.03, "PBEsol": -0.08}, "initial-state_part_in_r²SCAN_eV": 0.94, "final-state_part_in_r²SCAN_eV": -0.98}], "in_r²SCAN": {"bader_charge_without_and_with_the_hole_e": [0.03, -1.08], "species'_gain_of_bader_electrons_with_the_hole": 0.15, "range_of_the_like_atoms'_initial-state_shifts_from_this_one_eV": [0.0, 0.12], "correction_for_the_hole's_images_already_included_eV": 3.56}}, {"line": "Hf 4f7/2", "atom": "Hf9", "which_is": "surface Hf bonded to 4 O, and to 5 C of the species", "atoms_like_it_with_itself": 1, "bond_lengths_ang": {"O": [1.93, 2.0, 2.12, 2.23], "species C": [2.47, 2.51, 2.62, 2.74, 2.78]}, "height_over_the_clean_face's_outermost_heavy_atom_ang": -0.7, "binding_energy_eV": {"r²SCAN": 21.85, "HSE06": 21.82, "PBEsol": 21.54}, "shifts": [{"from": "the substrate's own line", "eV": {"r²SCAN": -0.26, "HSE06": -0.28, "PBEsol": -0.21}, "initial-state_part_in_r²SCAN_eV": -0.05, "final-state_part_in_r²SCAN_eV": -0.21}], "in_r²SCAN": {"bader_charge_without_and_with_the_hole_e": [2.47, 2.5], "correction_for_the_hole's_images_already_included_eV": 3.23}}, {"line": "O 1s", "atom": "O10", "which_is": "surface O bonded to 2 Hf, and to Ru of the species", "atoms_like_it_with_itself": 1, "bond_lengths_ang": {"Hf": [2.0, 2.09], "species Ru": [2.07]}, "height_over_the_clean_face's_outermost_heavy_atom_ang": 0.0, "binding_energy_eV": {"r²SCAN": 535.67, "HSE06": 535.64, "PBEsol": 535.86}, "shifts": [{"from": "the substrate's own line", "eV": {"r²SCAN": -0.38, "HSE06": -0.4, "PBEsol": -0.32}, "initial-state_part_in_r²SCAN_eV": -0.2, "final-state_part_in_r²SCAN_eV": -0.18}], "in_r²SCAN": {"bader_charge_without_and_with_the_hole_e": [-1.25, -0.77], "correction_for_the_hole's_images_already_included_eV": 3.24}}, {"line": "Hf 4f7/2", "atom": "Hf11", "which_is": "surface Hf bonded to 6 O", "atoms_like_it_with_itself": 1, "bond_lengths_ang": {"O": [2.07, 2.08, 2.09, 2.11, 2.11, 2.27]}, "height_over_the_clean_face's_outermost_heavy_atom_ang": -0.9, "doubt": "Its energy was slow to settle, probably as electrons drifted into a level that the hole pulls down. So every functional's value may include some or all of that transfer, and a measured line may be split, or lie higher. ", "binding_energy_eV": {"r²SCAN": 21.96, "HSE06": 22.01, "PBEsol": 21.62}, "shifts": [{"from": "the substrate's own line", "eV": {"r²SCAN": -0.15, "HSE06": -0.09, "PBEsol": -0.14}, "initial-state_part_in_r²SCAN_eV": -0.11, "final-state_part_in_r²SCAN_eV": -0.04}], "in_r²SCAN": {"bader_charge_without_and_with_the_hole_e": [2.65, 2.75], "correction_for_the_hole's_images_already_included_eV": 3.18}}], "agreement_of_the_functionals": {"shifts_whose_sign_they_agree_on": 6, "shifts_whose_sign_they_disagree_on": 0, "other_shifts_within_0.1_eV_of_zero_in_one_or_more": 5, "their_mean_span": "0.08 eV, or 29% of the shifts' mean size"}, "clean_face's_top_atoms'_binding_energies_in_r²SCAN_eV": ["O bonded to 2 Hf, 0.3 Å deep: 535.15", "Hf bonded to 5 O, 0.9 Å deep: 22.14", "Hf bonded to 6 O, 1.1 Å deep: 21.97", "O bonded to 3 Hf, 1.7 Å deep: 536.33", "O bonded to 4 Hf, 2.0 Å deep: 536.36", "O bonded to 4 Hf, 2.6 Å deep: 536.13"], "structure": {"about": "In Å, with z along the outward normal. The atoms with lines are numbered, and the rest of the species and the slab's nearest atoms follow.", "cell_ang": [[10.179, 0.0, 0.0], [0.0, 10.368, 0.0], [0.0, 0.0, 25.0]], "atoms": ["Ru1 0.00 0.00 0.00", "C2 -1.44 1.62 -0.80", "C3 -3.52 1.55 0.13", "C4 -2.37 2.34 0.00", "C5 -0.16 0.01 2.12", "C6 1.22 0.12 1.71", "C7 -2.17 3.71 0.55", "C8 -0.77 3.95 1.12", "Hf9 -3.15 1.97 -2.59", "O10 0.77 0.31 -1.89", "Hf11 2.15 1.61 -2.79", "C -2.04 0.33 -1.12", "C -3.34 0.34 -0.56", "H -4.42 1.85 0.64", "H -2.36 4.45 -0.24", "H -2.92 3.89 1.32", "H -0.55 3.26 1.93", "H -0.67 4.97 1.49", "H 0.00 3.80 0.35", "H -0.51 2.03 -1.19", "H -1.73 -0.41 -1.84", "H -4.01 -0.51 -0.56", "C 1.55 -1.06 0.96", "C 2.14 1.26 2.04", "C 2.86 1.85 0.82", "C -0.68 -1.21 1.61", "C 0.37 -1.87 0.88", "H 2.50 -1.28 0.49", "H 1.57 2.04 2.54", "H 2.88 0.90 2.76", "H 2.14 2.32 0.15", "H 3.41 1.09 0.26", "H 3.57 2.62 1.13", "H -0.71 0.75 2.69", "H -1.70 -1.55 1.70", "H 0.28 -2.79 0.32", "O -4.29 3.34 -1.85", "O -1.69 3.02 -3.46", "Hf 0.39 -1.19 -3.17", "O 1.04 3.14 -1.95", "O 3.42 3.05 -3.58", "O 1.72 0.12 -4.24", "O 3.87 0.49 -2.30", "O -3.58 0.32 -3.85", "O -4.05 2.80 -4.46", "O -4.06 8.10 -1.95", "O 1.08 2.65 -4.51", "O -1.46 8.31 -3.42", "O -1.34 5.65 -2.18", "O 1.24 -2.60 -2.01", "Hf -5.12 -0.89 -3.09", "Hf -0.16 4.29 -3.04", "O -0.75 -0.07 -4.76", "Hf -5.32 4.37 -3.14", "Hf -2.78 6.93 -2.87", "Hf -2.47 3.82 -5.37", "Hf 2.59 3.80 -5.39", "Hf 0.42 1.20 -5.78", "Hf -4.68 1.28 -5.75"]}, "run_times": ["the ground state of a slab in VASP, in PBEsol and then r²SCAN and then HSE06, with its answer to a field (129 atoms): 3,590 s on 16 vCPUs (AMD EPYC).", "a core hole of a slab in VASP, in PBEsol and then r²SCAN and then HSE06, 11 runs (129 atoms): 1,194 to 2,054 s each on 16 vCPUs (AMD EPYC, Intel Xeon)."]}